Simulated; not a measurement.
{"formula": "Y2FeC4", "space_group": "Ibam", "property": "phonon spectrum", "method": {"name": "harmonic phonons by finite displacements in r²SCAN", "program": "The DFT code for the forces and phonopy 4.13 for the interpolation, with our own scripts for the force constants and sums", "known_error": "In our tests on crystals that r²SCAN makes magnetic metals, the highest optical frequency at Γ, without any longitudinal shift, was typically 4% from the measured one and at worst 19% (12 crystals), but it gave a stable ferromagnet (hcp Co) a large imaginary mode in two programs."}, "notes": ["The force constants are from frozen waves at 14 distinct wavevectors, on a superlattice that is at least 17 Å across.", "The k-mesh stands for a supercell 39 Å across, and not the 48 or more that we aim at in a metal, to keep within our limits on one calculation's memory and time.", "Its magnetic state has less symmetry than its space group, as has any distortion that comes with it, which can split modes, and where it makes two kinds of one named point, the softer is listed.", "The electrons are smeared by 0.15 eV, which weakens any anomaly that comes from the Fermi surface.", "The sums over the modes are given whether or not the crystal survives to each temperature, and leave out anharmonicity, thermal expansion, the electrons' part and the spins' part.", "The k-points can move a metal's low modes far: in our tests a denser mesh raised one by half in one metal, and made a large imaginary one real in another.", "The spectrum is that of this magnetic state, and weak moments that the real metal lacks could hide an instability.", "An instability that the Fermi surface causes between the calculated wavevectors could be missed, as could a weak one to a uniform strain.", "The Debye temperature is that of a Debye spectrum with the same mean frequency, and can lie far from the usual one, which rests on the sound waves.", "Wavevectors q are in the reciprocal axes of the conventional cell. After ≡ comes the shortest equivalent one.", "The remaining notes are on the crystal's structure and ground state.", "r²SCAN puts the magnetic metals Cr, Fe and Co too low in energy beside many of their compounds, so one that has been made can seem unstable, most of all where that element is among its competing phases."], "caution": "Some of these results are doubtful; see the notes after them.", "values": {"has_imaginary_modes": false, "highest_frequency_cm-1": 1329, "optical_frequencies_at_gamma_cm-1": [105, 142, 155, 157, 159, 165, 178, 178, 178, 184, 199, 213, 226, 299, 350, 372, 376, 394, 408, 414, 416, 420, 425, 488, 496, 518, 520, 528, 528, 531, 560, 567, 589, 603, 637, 1255, 1264, 1272, 1328], "frequencies_at_zone_boundary_cm-1": {"q = (1/2, 1/2, 0)": [65, 89, 90, 95, 125, 136, 145, 167, 169, 179, 182, 183, 193, 195, 219, 225, 305, 354, 371, 377, 383, 406, 420, 422, 422, 425, 505, 507, 512, 517, 522, 523, 540, 558, 569, 587, 607, 646, 1261, 1296, 1312, 1312], "q = (0, 0, 1) ≡ (0, 1, 0)": [72, 93, 105, 105, 128, 131, 148, 157, 159, 176, 180, 192, 197, 210, 212, 215, 303, 319, 382, 384, 388, 406, 416, 417, 418, 432, 495, 496, 513, 516, 523, 527, 531, 555, 571, 583, 606, 647, 1260, 1272, 1291, 1328], "q = (0, 1/2, 1/2)": [111, 111, 121, 121, 146, 146, 154, 154, 174, 174, 196, 196, 214, 214, 268, 268, 273, 274, 374, 374, 390, 390, 418, 418, 460, 460, 489, 490, 527, 527, 558, 558, 580, 580, 608, 608, 625, 626, 1260, 1261, 1300, 1300], "q = (1/2, 0, 1/2)": [111, 111, 122, 122, 145, 145, 149, 149, 182, 182, 202, 202, 211, 211, 256, 256, 268, 269, 370, 370, 392, 393, 425, 425, 460, 461, 502, 502, 539, 539, 564, 565, 568, 569, 590, 590, 628, 628, 1277, 1278, 1292, 1292]}, "dispersion_cm-1": {"(ζ, 0, 0)": {"ζ = 0": [0, 0, 0, 105, 142, 155, 157, 159, 165, 178, 178, 178, 184, 199, 213, 226, 299, 350, 372, 376, 394, 408, 414, 416, 420, 425, 488, 496, 518, 520, 528, 528, 531, 560, 567, 589, 603, 637, 1255, 1264, 1272, 1328], "ζ = 1/2": [60, 80, 96, 98, 118, 126, 155, 168, 169, 174, 177, 187, 188, 202, 222, 224, 305, 336, 374, 376, 397, 406, 410, 419, 423, 425, 505, 507, 508, 516, 521, 523, 540, 558, 568, 588, 607, 646, 1260, 1295, 1310, 1317], "ζ = 1": [72, 93, 105, 105, 128, 131, 148, 157, 159, 176, 180, 192, 197, 210, 212, 215, 303, 319, 382, 384, 388, 406, 416, 417, 418, 432, 495, 496, 513, 516, 523, 527, 531, 555, 571, 583, 606, 647, 1260, 1272, 1291, 1328]}, "(0, ζ, 0)": {"ζ = 0": [0, 0, 0, 105, 142, 155, 157, 159, 165, 178, 178, 178, 184, 199, 213, 226, 299, 350, 372, 376, 394, 408, 414, 416, 420, 425, 488, 496, 518, 520, 528, 528, 531, 560, 567, 589, 603, 637, 1255, 1264, 1272, 1328], "ζ = 1/2": [47, 55, 93, 108, 129, 147, 148, 165, 171, 174, 175, 189, 196, 198, 214, 224, 301, 349, 377, 387, 402, 409, 418, 418, 418, 422, 491, 497, 516, 519, 525, 528, 532, 558, 569, 586, 604, 645, 1257, 1272, 1288, 1326], "ζ = 1": [72, 93, 105, 105, 128, 131, 148, 157, 159, 176, 180, 192, 197, 210, 212, 215, 303, 319, 382, 384, 388, 406, 416, 417, 418, 432, 495, 496, 513, 516, 523, 527, 531, 555, 571, 583, 606, 647, 1260, 1272, 1291, 1328]}, "(0, 0, ζ)": {"ζ = 0": [0, 0, 0, 105, 142, 155, 157, 159, 165, 178, 178, 178, 184, 199, 213, 226, 299, 350, 372, 376, 394, 408, 414, 416, 420, 425, 488, 496, 518, 520, 528, 528, 531, 560, 567, 589, 603, 637, 1255, 1264, 1272, 1328], "ζ = 1/2": [99, 112, 113, 136, 137, 139, 160, 163, 166, 172, 193, 205, 205, 218, 267, 269, 271, 275, 370, 376, 380, 397, 414, 424, 457, 464, 488, 492, 524, 530, 554, 561, 576, 584, 599, 619, 624, 626, 1254, 1266, 1298, 1303], "ζ = 1": [72, 93, 105, 105, 128, 131, 148, 157, 159, 176, 180, 192, 197, 210, 212, 215, 303, 319, 382, 384, 388, 406, 416, 417, 418, 432, 495, 496, 513, 516, 523, 527, 531, 555, 571, 583, 606, 647, 1260, 1272, 1291, 1328]}}, "density_of_states": {"bin_width_cm-1": 100, "percent_of_modes": [4, 26, 11, 10, 14, 21, 5, 0, 0, 0, 0, 0, 7, 2]}, "mean_frequency_cm-1": 435, "mean_frequency_by_element_cm-1": {"Y": 168, "Fe": 281, "C": 608}, "debye_temperature_of_the_mean_frequency_K": 835, "widest_gap_cm-1": 606, "branch_groups": [{"branches": 26, "range_cm-1": [0, 465], "kinetic_energy_percent": {"Y": 46, "C": 34, "Fe": 20}}, {"branches": 12, "range_cm-1": [486, 648], "kinetic_energy_percent": {"C": 92}}, {"branches": 4, "range_cm-1": [1254, 1329], "kinetic_energy_percent": {"C": 100}}], "zero_point_energy_meV_per_atom": 81.0, "vibrational_free_energy_meV_per_atom": {"50 K": 81, "100 K": 80, "200 K": 72, "298 K": 57, "600 K": -22, "1000 K": -180}, "vibrational_entropy_J_per_K_mol_atoms": {"50 K": 0.9, "100 K": 4.1, "200 K": 11.3, "298 K": 17.6, "600 K": 31.7, "1000 K": 43.5}, "isochoric_heat_capacity_J_per_K_mol_atoms": {"50 K": 2.4, "100 K": 7.1, "200 K": 13.9, "298 K": 17.7, "600 K": 22.2, "1000 K": 23.8}, "isochoric_specific_heat_at_298_K_J_per_g_K": 0.44, "mean_on_site_force_constant_N_per_m": {"Y": 171, "Fe": 326, "C": 335}, "rms_displacement_along_one_axis_at_298_K_Å": {"Y": 0.069, "Fe": 0.067, "C": 0.075}, "rms_displacement_along_one_axis_at_0_K_Å": {"Y": 0.036, "Fe": 0.038, "C": 0.055}, "rms_displacement_by_axis_at_298_K_Å": {"Y": {"a": 0.07, "b": 0.073, "c": 0.063}, "Fe": {"a": 0.057, "b": 0.082, "c": 0.06}, "C": {"a": 0.071, "b": 0.079, "c": 0.074}}}, "structure": {"cell": {"a": 7.452, "b": 9.663, "c": 5.009}, "sites": [["Y", "8j", 0.1579, 0.3559, 0], ["Fe", "4a", 0, 0, 0.25], ["C", "8j", 0.1638, 0.6286, 0], ["C", "8j", 0.1648, 0.0777, 0]], "relaxed_in": "r²SCAN", "starting_structure": "a calculated one from the Materials Project"}, "ground_state": {"method": "r²SCAN", "program": "dft", "energy_above_hull_meV_per_atom": 6, "magnetic_order": "antiferromagnetic"}, "notes_on_the_results": {"notes": ["The zone's boundary is listed only where a wave doubles the cell. The softest mode there has 46% of its kinetic energy on Y, 41% on Fe and 13% on C. Fe moves furthest.", "It's calculated as a metal, without LO–TO splitting, so if the real crystal has a gap, the top of each band of modes may be too low.", "The forces are those of its calculated antiferromagnetic order at 0 K.", "The dispersion's lines are in the reciprocal axes of the conventional cell, and run from Γ up to the wave that doubles the primitive cell. The moments make some equivalent directions unlike. Each line is only one of those, and its indices don't say which.", "The remaining notes are on the crystal's structure and ground state.", "DFT often gives a metal weak moments that the real one lacks, so this one's may not be real."]}, "run_times": {"this_property": ["r²SCAN single point, 248 runs (spin-polarised): from 29 s (28 atoms, 128 k-points) to 10 min (112 atoms, 32 k-points) on 16 vCPUs, summing to 13 h.", "phonopy, phonon spectrum and thermal properties from given force constants (14 atoms): 4 s on 4 vCPUs (Intel Xeon).", "phonopy, phonon density of states from given force constants (14 atoms): 3 s on 4 vCPUs (Intel Xeon).", "phonopy, phonon dispersion from given force constants (14 atoms): 2 s on 4 vCPUs (Intel Xeon).", "Together these used 210 vCPU-hours."]}}